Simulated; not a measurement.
{"material": "AuSn₄ with Pd on 1 of 4 Au sites and Sb on 5 of 16 Sn sites", "family": "alloyed compounds of solder joints and wire bonds", "design": {"compound": "AuSn4", "pad_additive": "Pd", "pad_percent": 30, "solder_additive": "Sb", "solder_percent": 30}, "formula": "Au3PdSn11Sb5", "started_from": "a measured structure of the plain compound (Journal of the Less Common Metals, 1984; Crystallography Open Database 1510307)", "space_group_of_that_start": "Aea2", "method": "r²SCAN, at 0 K, with the cell and atoms relaxed and without spin–orbit coupling", "check_against_measurements": {"summary": "For plain compounds the change of volume passed its check against diffraction, where differences between two missed by 1.6 percentage points (root mean square, 106 crystals), or 2.1 for those of Fe and Co (19). So did an additive's effect on it in alloys without Fe or Co, missing by 0.8 in 10 series. The heat was compared with calorimetry on 52 crystals, and on 11 additions, whose effects it missed by 3.7 kJ for each mole of atoms, against a bar of 2.5, and the energy above rivals is unchecked.", "properties": {"change of volume": {"bar": "missed, with an error in an additive's effect of 1.01 percentage points in alloys with Fe or Co, the only ones that missed, against a bar of 1 and 1.7 for predicting no change", "least_change_taken_as_resolved": "2.2 percentage points"}, "heat of reaction": {"bar": "missed, with an error in a change of 11 kJ for each mole of atoms, against a bar of 8 and 27 for predicting no change", "least_change_taken_as_resolved": "11.1 kJ/mol of atoms"}}}, "warnings": "The compound is in the lowest of the ordered structures that were tried, which isn't always the one that is known, and it may form only when hot or under pressure. Most measured compounds of Cu, Ni, Fe and Co give out more heat than is calculated, so a positive heat needn't mean that one doesn't form. The rivals are the elements and a list of binary compounds, calculated in the same way, with no solid solutions or ternary compounds. Phonons aren't tested.", "volume_change_on_forming_from_the_solid_elements_percent": -0.69, "heat_of_formation_kJ_per_mole_of_atoms": -8.43, "energy_above_its_rivals_kJ_per_mole_of_atoms": 6.22, "rivals_lowest_mixture_by_shares_of_the_atoms": {"Sb": 0.1, "AuSn2": 0.45, "PdSn2": 0.15, "SnSb": 0.3}, "largest_move_of_an_atom_on_relaxing_angstrom": 0.62, "largest_strain_of_the_cells_shape_percent": 14.2, "passes_the_test_of_stability": false, "test_of_stability": "On relaxing, no atom moves by over 0.6 Å and the cell's shape strains by at most 12%. The crystal also lies at most 5 kJ for each mole of atoms above its rivals, or, if the compound without additives already lies above its own rivals, at most 5 kJ more than that.", "volume_cubic_angstrom_per_atom": 26.255, "density_g_per_cm3": 8.26, "structure_before_relaxing": {"cell_angstrom": [[6.8109, 0.0, 0.0], [3.2218, 8.7943, 0.0], [3.2218, -1.1742, 8.7156]], "symbols": ["Au", "Au", "Sn", "Sb", "Sn", "Sn", "Sn", "Sn", "Sn", "Sb", "Au", "Pd", "Sb", "Sb", "Sn", "Sn", "Sn", "Sn", "Sn", "Sb"], "fractional_positions": [[0.0, 0.0, 0.0], [0.0, 0.5, -0.0], [0.2416, 0.1913, 0.0274], [0.2416, 0.6879, 0.8518], [0.2416, 0.5274, 0.1913], [0.2416, 0.3518, 0.6879], [0.7182, 0.48695, 0.31815], [0.7182, 0.65395, 0.82275], [0.7182, 0.31815, 0.98695], [0.7182, 0.82275, 0.15395], [-0.0, 0.5, 0.5], [0.0, -0.0, 0.5], [0.2416, 0.6913, 0.5274], [0.2416, 0.1879, 0.3518], [0.2416, 0.0274, 0.6913], [0.2416, 0.8518, 0.1879], [0.7182, 0.98695, 0.81815], [0.7182, 0.15395, 0.32275], [0.7182, 0.81815, 0.48695], [0.7182, 0.32275, 0.65395]]}, "structure_after_relaxing": {"cell_angstrom": [[7.0467, 0.5978, -0.4672], [4.1861, 9.0156, -0.5779], [2.6593, -1.1322, 8.475]], "symbols": ["Au", "Au", "Sn", "Sb", "Sn", "Sn", "Sn", "Sn", "Sn", "Sb", "Au", "Pd", "Sb", "Sb", "Sn", "Sn", "Sn", "Sn", "Sn", "Sb"], "fractional_positions": [[0.03927, 0.01484, -0.02289], [-0.07476, 0.48756, 0.03292], [0.26295, 0.16973, 0.02726], [0.3119, 0.69721, 0.84836], [0.22161, 0.53586, 0.15509], [0.20379, 0.34336, 0.72006], [0.74847, 0.47005, 0.35639], [0.75448, 0.67152, 0.7934], [0.70938, 0.3276, 0.98035], [0.65194, 0.80941, 0.16374], [0.03959, 0.52238, 0.47937], [-0.06648, -0.01404, 0.52646], [0.25783, 0.68368, 0.53134], [0.31367, 0.20066, 0.3465], [0.2158, 0.04313, 0.6433], [0.20882, 0.83996, 0.22314], [0.74764, 0.97955, 0.836], [0.76311, 0.16069, 0.29944], [0.70874, 0.83934, 0.47905], [0.66063, 0.29789, 0.66112]]}, "additives_sites": "One ordered arrangement, the lowest that the learned potential PET-MAD found on relaxing candidates. It also gave the starting volume.", "run_times": ["search of arrangements with the learned potential PET-MAD (20 atoms): 81 s on 16 vCPUs (Intel Xeon).", "r²SCAN relaxation of the cell, 2 runs (20 atoms): 930 to 3,280 s each on 16 vCPUs (AMD EPYC, Intel Xeon).", "r²SCAN bands in the DFT code (20 atoms): 171 s on 16 vCPUs (AMD EPYC)."]}